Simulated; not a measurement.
{"formula": "SrAuAl", "space_group": "P2_13", "property": "electron–phonon coupling and superconductivity", "method": {"name": "Harmonic phonons and their coupling to the electrons by linear response in PBEsol, with spin–orbit coupling, and then the isotropic Eliashberg equations, with an assumed μ* of 0.13, the conventional value (arXiv:cond-mat/9604124), which we take at the phonons' root mean square energy", "program": "dft", "known_error": "In our tests on 11 heavy superconductors it gave 0.4 to 3.4 times the measured transition temperatures, and typically 0.8 times."}, "notes": ["The mesh of phonons stands for a supercell 12 Å wide. The electrons' smearing of 0.4 eV, with which the phonons were calculated, can hide a weak charge-density wave. For the sums over the Fermi surface, the phonons and their coupling were interpolated onto a much denser mesh.", "With an eighth of the points on the mesh for the Fermi surface, λ comes out within 1%. The full mesh's density of states is within 3% of the converged one. The phonons' own mesh wasn't refined. At q = (0.5, 0, 0) and q = (0.5, 0.5, 0.5) in the reciprocal axes of the cell that is given, where a distortion would double the primitive cell, the phonons are merely interpolated, so an instability there could be missed.", "A transition temperature of zero means that none was found down to 0.1 K.", "It's in PBEsol since we don't run r²SCAN's linear response with spin–orbit coupling."], "caution": "Some of these results are doubtful; see the notes after them.", "structure": {"cell": {"a": 6.829}, "sites": [["Sr", "4a", 0.1062, 0.1062, 0.1062], ["Au", "4a", 0.8291, 0.8291, 0.8291], ["Al", "4a", 0.4098, 0.4098, 0.4098]], "relaxed_in": "r²SCAN", "starting_structure": "a calculated one from the Alexandria database"}, "values": {"electron_phonon_coupling_lambda": 0.21, "lambda_by_the_element_that_moves": {"Sr": 0.06, "Au": 0.09, "Al": 0.06}, "three_lowest_branches_share_of_lambda_percent": 23, "most_strongly_coupled_share_of_the_zone_that_gives_half_of_lambda_percent": 44, "superconducting_temperature_K": 0.0, "superconducting_temperature_at_other_mu_star_K": {"0.10": 0, "0.16": 0}, "superconducting_temperature_anisotropic_K": 0.0, "sommerfeld_coefficient_with_phonon_enhancement_mJ_per_K2_per_mol_of_formula_units": 2.2, "states_of_both_spins_at_fermi_level_per_eV_per_atom": 0.26, "plasma_energy_eV": 2.2, "root_mean_square_fermi_speed_1e6_m_per_s": 0.44, "coupling_weighted_logarithmic_mean_phonon_energy_meV": 9.2, "coupling_weighted_root_mean_square_phonon_energy_meV": 16, "lambda_times_mean_square_phonon_energy_meV2": 50, "phonon_energy_below_which_half_of_lambda_lies_meV": 9.2, "highest_phonon_energy_meV": 40}, "ground_state": {"method": "r²SCAN", "program": "dft", "energy_above_hull_meV_per_atom": 0, "magnetic_order": "none"}, "notes_on_the_results": {"notes": ["The values aren't for the structure given, but for the one to which it relaxes again in PBEsol without spin–orbit coupling, where its volume is 2.1% smaller."]}, "run_times": {"this_property": ["PBEsol single point, 2 runs (12 atoms): 8 s (32 k-points) and 23 s (432 k-points) on 4 vCPUs (Intel Xeon).", "PBEsol relaxation (12 atoms, 128 k-points, 4 steps): 19 s on 4 vCPUs (Intel Xeon).", "PBEsol+SOC DFPT electron–phonon coupling with its ground state, Boltzmann resistivity and Eliashberg equations (12 atoms, 108 k-points, 4-point q-mesh, 2,048-point fine k- and q-mesh): 2.1 h on 60 vCPUs (Intel Xeon).", "Together these used 127 vCPU-hours."]}}